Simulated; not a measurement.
{"formula": "Y2OS2", "space_group": "P2_1/c", "property": "Seebeck coefficient against doping and temperature", "of": {"carriers": "holes"}, "method": {"name": "Boltzmann equation at a constant relaxation time, on HSE06's bands with spin–orbit coupling, as our own script fitted them to its levels and r²SCAN's", "program": "The DFT code and BoltzTraP2 26.3.1", "known_error": "In our only tests with gaps over 1 eV in r²SCAN, on three oxides and TiCoSb, whose gaps reach 2.2 eV, it fell short of all 14 measured coefficients, typically by a third. Our checks add no k-points between the lines that a note describes, so a value can occasionally be off by several times what they show, above all where many bands cross near an edge, as in a supercell."}, "notes": ["Each mass is that of one parabolic band with as many holes and the same conductivity or Seebeck coefficient.", "The values without an axis are for grains of all orientations side by side. In so low a symmetry the axes are the conductivity's principal ones, which are found anew at each doping and temperature.", "While one sign of carrier conducts, the coefficient depends on how the relaxation time changes with energy, and not on its length. The second set of values has scattering in proportion to the density of states, which in doped crystals missed measurements by more, nearly always falling short, and sometimes had the wrong sign.", "Doping only moves the Fermi level in the static crystal's bands, which is crude at 10²¹ per cm³. Phonon drag and polarons are left out, and whether the crystal can be so doped or so heated isn't calculated.", "The remaining notes are on the crystal's structure and ground state.", "The gap in r²SCAN is typically 20 to 30% too narrow, by our tests."], "caution": "Some of these results are doubtful; see the notes after them.", "values": {"net_doping_per_cm3": [1e+18, 1e+19, 1e+20, 1e+21], "seebeck_coefficient_microvolt_per_K": {"300 K": [532, 337, 166, 59], "600 K": [656, 459, 269, 119], "900 K": [731, 533, 338, 167]}, "seebeck_coefficient_with_scattering_by_density_of_states_microvolt_per_K": {"300 K": [452, 257, 87, 9], "600 K": [563, 365, 177, 37], "900 K": [634, 436, 242, 76]}, "seebeck_coefficient_by_axis_microvolt_per_K": {"best conducting": {"300 K": [534, 339, 169, 53], "600 K": [654, 456, 266, 110], "900 K": [724, 526, 331, 157]}, "second": {"300 K": [538, 343, 172, 79], "600 K": [679, 482, 293, 150], "900 K": [761, 563, 369, 195]}, "third": {"300 K": [518, 322, 144, 72], "600 K": [642, 444, 256, 130], "900 K": [729, 531, 338, 178]}}, "conductivity_over_relaxation_time_1e18_per_ohm_m_s": {"300 K": [0.027, 0.26, 2.3, 15], "600 K": [0.019, 0.19, 1.8, 13], "900 K": [0.014, 0.14, 1.4, 11]}, "conductivity_over_relaxation_time_by_axis_1e18_per_ohm_m_s": {"best conducting": {"300 K": [0.059, 0.58, 5.2, 34], "600 K": [0.042, 0.41, 3.9, 28], "900 K": [0.03, 0.3, 2.9, 24]}, "second": {"300 K": [0.011, 0.11, 1.0, 7.4], "600 K": [0.0087, 0.087, 0.84, 7.2], "900 K": [0.0074, 0.074, 0.73, 6.7]}, "third": {"300 K": [0.01, 0.1, 0.82, 3.8], "600 K": [0.0063, 0.062, 0.57, 3.8], "900 K": [0.0045, 0.045, 0.43, 3.5]}}, "fermi_level_below_the_valence_band_top_eV": {"300 K": [-0.09, -0.03, 0.04, 0.18], "600 K": [-0.26, -0.14, -0.02, 0.15], "900 K": [-0.46, -0.28, -0.1, 0.11]}, "conductivity_mass_in_electron_masses": {"300 K": [1.1, 1.1, 1.2, 1.9], "600 K": [1.5, 1.5, 1.6, 2.1], "900 K": [2.0, 2.0, 2.1, 2.5]}, "seebeck_mass_in_electron_masses": {"300 K": [1.4, 1.4, 1.5, 2.0], "600 K": [1.8, 1.8, 1.8, 2.2], "900 K": [2.1, 2.1, 2.1, 2.4]}, "highest_power_factor_over_relaxation_time_1e10_W_per_m_K2_s": {"300 K": 7.0, "600 K": 19, "900 K": 31}, "doping_at_that_power_factor_per_cm3": {"300 K": 2e+20, "600 K": 7e+20, "900 K": 1e+21}, "seebeck_coefficient_at_that_power_factor_microvolt_per_K": {"300 K": 118, "600 K": 135, "900 K": 167}, "gap_of_these_bands_eV": 3.56}, "structure": {"cell": {"a": 8.282, "b": 6.89, "c": 6.866, "beta": 99.48}, "sites": [["Y", "4e", 0.0757, 0.1444, 0.3217], ["Y", "4e", 0.3612, 0.5541, 0.2497], ["O", "4e", 0.1166, 0.0872, 0.6494], ["S", "4e", 0.1801, 0.6335, 0.5758], ["S", "4e", 0.4241, 0.2234, 0.4694]], "relaxed_in": "r²SCAN", "starting_structure": "a measured one from the Crystallography Open Database"}, "ground_state": {"method": "r²SCAN", "program": "dft", "energy_above_hull_meV_per_atom": 11, "magnetic_order": "none"}, "notes_on_the_results": {"notes": ["The bands are r²SCAN's, corrected by a fit to HSE06's own levels at 36 k-points. Near the edges the fit misses a point that is left out of it by about 3 meV, on average.", "The bands have a gap of 3.56 eV, against a gap of 2.95 eV in r²SCAN with spin–orbit coupling.", "Within 0.3 eV of their top, the valence bands have maxima at Γ (one valley), at Γ (one valley, 0.17 eV lower) and at Γ (one valley, 0.30 eV lower).", "The sums count the calculated bands' states within 1.2 eV of the band edges, with BoltzTraP2's limit on the Fermi function's argument (fd._FD_XMAX) set to 60. For the second set, our script finds the mean squared velocity at each energy in bins of 0.005 meV, on up to eight randomly shifted k-meshes.", "BoltzTraP2 interpolated the bands from 1,145 k-points that symmetry leaves distinct, and misses further points near the edges by about 1 meV. The crystal's lattice planes lie up to 8.2 Å apart, so each k-point near a band edge was put on a line of 16 across the zone, at right angles to those planes. As a check, the sums were repeated with lines of half as many, and with a Fourier series that is smoother from one line to the next, each time with other random shifts. That changes the given tables of Seebeck coefficients and conductivities by 3% or less, with a coefficient's size taken as at least 86 μV/K and at most 500.", "The highest power factor is sought among the dopings of 10¹⁷ to 10²¹ per cm³ that give the coefficient the carriers' own sign, and leave the Fermi level within 0.5 eV of the gap. At 900 K it is still rising at one of those limits."]}, "run_times": {"this_property": ["r²SCAN+SOC single point with band energies, 18 runs (20 atoms, 24 k-points): from 21 s (bands at 6 k-points) to 3.1 min (bands at 89 k-points) on 16 vCPUs, summing to 32 min.", "Gaussian-process model of a hybrid's correction to the bands, 3 runs: 1 to 2 s each on 4 vCPUs (AMD EPYC), summing to 4 s.", "HSE06+SOC single point with band energies, 3 runs (20 atoms, 12 k-points, light settings): from 98 s (bands at 9 k-points) to 2.7 min (bands at 12 k-points) on 32 vCPUs (AMD EPYC), summing to 6.3 min.", "BoltzTraP2, band interpolation and Boltzmann transport, 3 runs (20 atoms, 16 bands): from 17 s (577 irreducible k-points) to 22 s (1,145 irreducible k-points) on 4 vCPUs (AMD EPYC), summing to 58 s.", "BoltzTraP2, band interpolation and search for valleys (20 atoms, 16 bands, 259 irreducible k-points): 3 s on 4 vCPUs (AMD EPYC).", "Together these used 12 vCPU-hours."]}}